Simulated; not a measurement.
{"formula": "RbCuCl3", "space_group": "C2/c", "property": "electric field gradients and quadrupole couplings", "method": {"name": "r²SCAN+U+rVV10 (U = 3 eV on Cu)", "program": "dft", "known_error": "In our tests on 74 crystals, none a known magnet or with a U, 83 quadrupole couplings lay typically 10% from the measured ones, but small ones can be far off, and in four salts with nearly degenerate d orbitals Fe's Mössbauer splittings were mostly 1.6 to 3 times too large."}, "notes": ["The gradients are for atoms at rest. Vzz is the tensor's principal value of largest size. A coupling is the size of eQVzz/h, for the isotope's tabulated quadrupole moment Q (Stone, IAEA, INDC(NDS)-0833, 2021). A site's number counts its element's sites in the structure's order.", "The gradients are those of the magnetic state, whose order, uneven filling of the orbitals or slight distortion can give a site a gradient or an asymmetry that the structure's symmetry forbids. Where it makes a site's atoms differ, the largest is given. An NQR line leaves out the hyperfine field of that order, which would split it.", "The remaining notes are on the crystal's structure and ground state.", "In our tests on five chlorides and bromides, the gap in r²SCAN with a U was up to 1.5 eV too narrow.", "r²SCAN+U+rVV10 can choose the wrong magnetic order, or give one to a crystal that really has none.", "With a U, an order of the d orbitals can distort a crystal far more than it really does."], "caution": "The crystal's structure or ground state is in some doubt; see the notes after the results.", "structure": {"cell": {"a": 6.92, "b": 11.737, "c": 6.075, "beta": 90.17}, "sites": [["Rb", "4e", 0, 0.336, 0.25], ["Cu", "4a", 0, 0, 0], ["Cl", "4e", 0, 0.8469, 0.25], ["Cl", "8f", 0.2457, 0.0847, 0.1951]], "relaxed_in": "r²SCAN+U+rVV10 (U = 3 eV on Cu)", "starting_structure": "a calculated one from the Materials Project"}, "values": {"sites": {"Rb": {"Vzz_1e21_V_per_m2": 3.28, "asymmetry": 0.3, "isotope": "87Rb", "quadrupole_coupling_size_MHz": 10.6, "highest_NQR_line_MHz": 5.37}, "Cu": {"Vzz_1e21_V_per_m2": -15.8, "asymmetry": 0.31, "Vzz_axis": "at 90° to its shortest bond (to Cl)", "isotope": "63Cu", "quadrupole_coupling_size_MHz": 84.3, "highest_NQR_line_MHz": 42.8}, "Cl1": {"Vzz_1e21_V_per_m2": -11.7, "asymmetry": 0.15, "isotope": "35Cl", "quadrupole_coupling_size_MHz": 23.1, "highest_NQR_line_MHz": 11.6}, "Cl2": {"Vzz_1e21_V_per_m2": 11.8, "asymmetry": 0.37, "isotope": "35Cl", "quadrupole_coupling_size_MHz": 23.2, "highest_NQR_line_MHz": 11.9}}}, "ground_state": {"method": "r²SCAN+U+rVV10", "program": "dft", "energy_above_hull_meV_per_atom": 0, "magnetic_order": "antiferromagnetic"}, "notes_on_the_results": {"notes": ["By Löwdin's projections, Cu's d orbitals hold 9.42 electrons, and dxy + dx²−y² − (dxz + dyz)/2 − dz² is −0.53, with z along the axis of Vzz. These counts move charge from anions to cations, so they compare only between sites with like neighbours, and to about 0.03 electron. A positive imbalance makes Vzz more positive, but uneven p orbitals, which aren't counted, often outweigh it.", "The remaining notes are on the crystal's structure and ground state.", "The crystal's relaxation began in space group P6_3/mmc with 10 atoms in the primitive cell, and didn't keep that symmetry.", "The electrons with a U may settle in several states, and this is the lowest that a search found in this cell."]}, "run_times": {"this_property": ["r²SCAN+U+rVV10 single point with electric field gradients (20 atoms, 72 k-points, spin-polarised): 35 s on 16 vCPUs (AMD EPYC).", "r²SCAN+U+rVV10 single point (20 atoms, 72 k-points, spin-polarised): 45 s on 16 vCPUs (AMD EPYC).", "Together these used 21 vCPU-minutes."]}}